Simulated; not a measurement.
{"formula": "Rb2CaCd2O4", "space_group": "C2/m", "property": "phonon spectrum", "method": {"name": "harmonic phonons by finite displacements in r²SCAN", "program": "The DFT code for the forces and phonopy 4.13 for the interpolation, with our own scripts for the force constants and sums", "known_error": "In our tests of r²SCAN on insulators without moments, the highest optical frequency at Γ, without any longitudinal shift, was typically 1.3% from the measured one (91 crystals) and the entropy at 298 K 1.2% (62), with nine in ten within about 6 and 4%, but one soft polar mode was 30% too low."}, "notes": ["The force constants are from frozen waves at 6 distinct wavevectors, on a superlattice that is at least 7 Å across.", "The LO–TO splitting is from Born charges and ε∞ found by perturbation theory with r²SCAN.", "The optical frequencies at Γ are without the shift of the longitudinal modes.", "On a superlattice under 10 Å across the displacements may be off by 5% or more, since it has few of the long waves on which they rest.", "The sums over the modes are given whether or not the crystal survives to each temperature, and leave out anharmonicity and thermal expansion.", "An instability between the calculated wavevectors could be missed, as could a weak one to a uniform strain.", "The Debye temperature is that of a Debye spectrum with the same mean frequency, and can lie far from the usual one, which rests on the sound waves.", "The dispersion's lines are in the reciprocal axes of the conventional cell, and run from Γ up to the wave that doubles the primitive cell. A point with * is interpolated, which is least sure for the lowest branches, and can make a real mode imaginary. At ζ = 0 the longitudinal modes have their shift for that direction. On a superlattice under 10 Å across, a low mode with * can be off by half or more, as one was in our test of HfVGe.", "Wavevectors q are in the reciprocal axes of the conventional cell.", "The remaining notes are on the crystal's structure and ground state.", "The gap of an oxide of Zn, Cd, In or tetravalent Sn in r²SCAN is often half the real one."], "values": {"has_imaginary_modes": false, "highest_frequency_cm-1": 562, "optical_frequencies_at_gamma_cm-1": [69, 70, 77, 83, 100, 107, 108, 113, 148, 159, 162, 211, 220, 222, 261, 266, 294, 321, 329, 342, 420, 454, 500, 506], "highest_longitudinal_frequency_at_gamma_cm-1": 562, "frequencies_at_zone_boundary_cm-1": {"q = (1, 0, 1/2)": [38, 47, 63, 64, 67, 73, 83, 92, 106, 112, 119, 147, 157, 159, 211, 222, 224, 252, 287, 294, 320, 345, 384, 430, 456, 506, 512], "q = (0, 0, 1/2)": [45, 51, 51, 57, 75, 84, 85, 92, 98, 103, 124, 148, 150, 167, 213, 221, 223, 275, 293, 294, 312, 322, 323, 454, 470, 527, 543], "q = (1, 0, 0)": [52, 60, 72, 73, 74, 84, 90, 94, 94, 100, 120, 147, 150, 159, 222, 223, 224, 266, 289, 292, 321, 324, 338, 454, 471, 500, 542], "q = (1/2, 1/2, 0)": [68, 70, 72, 81, 85, 99, 101, 106, 110, 110, 133, 149, 178, 210, 216, 243, 257, 271, 280, 297, 302, 347, 357, 438, 448, 489, 501], "q = (1/2, 1/2, 1/2)": [70, 75, 77, 79, 89, 93, 95, 100, 110, 117, 134, 149, 179, 210, 217, 242, 250, 277, 280, 298, 305, 350, 350, 437, 450, 489, 500]}, "dispersion_cm-1": {"(ζ, 0, 0)": {"ζ = 0": [0, 0, 0, 69, 71, 77, 85, 100, 108, 113, 113, 148, 159, 167, 220, 222, 223, 261, 267, 294, 321, 341, 342, 454, 457, 506, 554], "ζ = 1/2*": [39, 40, 63, 70, 73, 76, 80, 95, 102, 106, 114, 149, 156, 164, 221, 222, 223, 264, 282, 294, 309, 321, 361, 445, 471, 502, 550], "ζ = 1": [52, 60, 72, 73, 74, 84, 90, 94, 94, 100, 120, 147, 150, 159, 222, 223, 224, 266, 289, 292, 321, 324, 338, 454, 471, 500, 542]}, "(0, ζ, 0)": {"ζ = 0": [0, 0, 0, 69, 71, 77, 83, 100, 107, 108, 113, 150, 159, 162, 211, 220, 261, 262, 266, 321, 329, 342, 420, 425, 454, 500, 506], "ζ = 1/2*": [67, 72, 79, 79, 90, 95, 96, 100, 107, 117, 139, 143, 178, 211, 217, 243, 260, 265, 282, 298, 306, 326, 377, 432, 450, 489, 500], "ζ = 1": [52, 60, 72, 73, 74, 84, 90, 94, 94, 100, 120, 147, 150, 159, 222, 223, 224, 266, 289, 292, 321, 324, 338, 454, 471, 500, 542]}, "(0, 0, ζ)": {"ζ = 0": [0, 0, 0, 69, 71, 77, 88, 100, 108, 108, 113, 148, 159, 164, 216, 220, 222, 261, 294, 301, 321, 329, 342, 454, 465, 506, 554], "ζ = 1/4*": [22, 30, 50, 66, 67, 80, 86, 94, 105, 106, 118, 149, 153, 166, 214, 220, 223, 268, 294, 300, 316, 322, 335, 453, 468, 515, 550], "ζ = 1/2": [45, 51, 51, 57, 75, 84, 85, 92, 98, 103, 124, 148, 150, 167, 213, 221, 223, 275, 293, 294, 312, 322, 323, 454, 470, 527, 543]}}, "density_of_states": {"bin_width_cm-1": 40, "percent_of_modes": [1, 15, 22, 7, 5, 10, 8, 10, 6, 2, 2, 5, 6, 1]}, "mean_frequency_cm-1": 219, "mean_frequency_by_element_cm-1": {"Rb": 91, "Ca": 202, "Cd": 129, "O": 333}, "debye_temperature_of_the_mean_frequency_K": 421, "widest_gap_cm-1": 16, "branch_groups": [{"branches": 25, "range_cm-1": [0, 472], "kinetic_energy_percent": {"O": 41, "Rb": 24, "Cd": 23, "Ca": 12}}, {"branches": 2, "range_cm-1": [488, 562], "kinetic_energy_percent": {"O": 90}}], "zero_point_energy_meV_per_atom": 40.8, "vibrational_free_energy_meV_per_atom": {"50 K": 40, "100 K": 36, "200 K": 19, "298 K": -8, "600 K": -133, "1000 K": -356}, "vibrational_entropy_J_per_K_mol_atoms": {"50 K": 3.8, "100 K": 10.8, "200 K": 22.3, "298 K": 30.7, "600 K": 47.1, "1000 K": 59.5}, "isochoric_heat_capacity_J_per_K_mol_atoms": {"50 K": 7.0, "100 K": 13.3, "200 K": 19.7, "298 K": 22.2, "600 K": 24.2, "1000 K": 24.7}, "isochoric_specific_heat_at_298_K_J_per_g_K": 0.399, "mean_on_site_force_constant_N_per_m": {"Rb": 46, "Ca": 106, "Cd": 175, "O": 117}, "rms_displacement_along_one_axis_at_298_K_Å": {"Rb": 0.118, "Ca": 0.092, "Cd": 0.098, "O": 0.102}, "rms_displacement_along_one_axis_at_0_K_Å": {"Rb": 0.049, "Ca": 0.049, "Cd": 0.04, "O": 0.062}, "rms_displacement_by_axis_at_298_K_Å": {"Rb": {"a": 0.11, "b": 0.118, "c": 0.12}, "Ca": {"a": 0.098, "b": 0.086, "c": 0.093}, "Cd": {"a": 0.112, "b": 0.094, "c": 0.108}, "O": {"a": 0.11, "b": 0.1, "c": 0.105}}}, "structure": {"cell": {"a": 13.093, "b": 3.683, "c": 9.131, "beta": 129.7}, "sites": [["Rb", "4i", 0.1753, 0, 0.7829], ["Ca", "2a", 0, 0, 0], ["Cd", "4i", 0.3706, 0, 0.6312], ["O", "4i", 0.2161, 0, 0.3262], ["O", "4i", 0.4389, 0, 0.1056]], "relaxed_in": "r²SCAN", "starting_structure": "a calculated one from the Alexandria database"}, "ground_state": {"method": "r²SCAN", "program": "dft", "energy_above_hull_meV_per_atom": 29, "magnetic_order": "none"}, "notes_on_the_results": {"notes": ["The zone's boundary is listed only where a wave doubles the cell. The softest mode there has 62% of its kinetic energy on Cd, 17% on O and 12% on Ca."]}, "run_times": {"this_property": ["r²SCAN single point, 21 runs (9 atoms, 192 k-points): 21 to 32 s each on 4 vCPUs (Intel Xeon), summing to 10 min.", "r²SCAN single point, 60 runs (18 atoms, 96 k-points): 12 to 67 s each on 16 vCPUs, summing to 22 min.", "r²SCAN DFPT permittivity and Born charges with their ground state (9 atoms, 96 k-points, further k-points of its own for the field's response): 40 s on 16 vCPUs (Intel Xeon).", "phonopy, phonon spectrum and thermal properties from given force constants (9 atoms): 4 s on 4 vCPUs (AMD EPYC).", "phonopy, phonon density of states from given force constants (9 atoms): 3 s on 4 vCPUs (AMD EPYC).", "phonopy, phonon dispersion from given force constants (9 atoms): 2 s on 4 vCPUs (AMD EPYC).", "Together these used 6.8 vCPU-hours."]}}